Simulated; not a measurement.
{"formula": "Bi2Se3", "space_group": "R-3m", "property": "the elastic constants, and the bulk, shear and Young's moduli", "method": {"name": "small strains, starting from the crystal as relaxed in r²SCAN+D4", "program": "our DFT code", "run_in": "r²SCAN+D4", "as_run": ["Our DFT code strained the relaxed crystal, in r²SCAN+D4."], "by_quantity": ["bulk modulus: r²SCAN+D4, Hill's mean"], "in_general": "The cell is strained slightly along each independent direction, its atoms are relaxed, and the elastic constants are read from the stresses, in the ground state's own method and magnetic order. The moduli are Hill's means for a dense polycrystal at 0 K. They say how a perfect crystal gives at first, and nothing of when it yields or breaks. Our DFT code, VASP or ABINIT gives the forces and stresses, and our own scripts fit the constants to them. Outside our DFT code they also relax the atoms, and they correct VASP's stress for its cutoff."}, "notes": ["Our DFT code strained the relaxed crystal, in r²SCAN+D4."], "structure": {"cell": {"a": 4.148, "c": 29.557}, "sites": [["Bi", "6c", 0, 0, 0.3988], ["Se", "3a", 0, 0, 0], ["Se", "6c", 0, 0, 0.2154]], "relaxed_in": "r²SCAN+D4", "starting_structure": "a measured one from the Crystallography Open Database"}, "values": {"bulk_modulus_in_GPa": 30, "shear_modulus_in_GPa": 19, "Young's_modulus_in_GPa": 47}, "notes_on_the_results": {"notes": ["Elastic constants in GPa (atoms relaxed under strains of about 1%, x along a and y in the plane of a and b): C₁₁ = 82.9, C₁₂ = 23.3, C₁₃ = 16.3, C₃₃ = 30.6, C₄₄ = 15.0, C₁₄ = −7.8.", "A polycrystal, by Hill's mean: bulk modulus 30.4 GPa, shear modulus 18.8 GPa, Young's modulus 46.8 GPa, Poisson's ratio 0.24.", "A scan of these strained cells with the program dftd4 found no sharp step in D4."]}, "run_times": {"this_calculation": ["Our DFT code, r²SCAN+D4 relaxation in a fixed cell for the elastic constants, 4 runs (5 atoms, 432 k-points): from 18 s (3 steps) to 60 s (4 steps) on 16 vCPUs (Intel Xeon), summing to 2.6 min.", "Our DFT code, r²SCAN+D4 relaxation in a fixed cell for the elastic constants (5 atoms, 432 k-points, 3 steps): 20 s on 4 vCPUs (Intel Xeon).", "Our DFT code, r²SCAN+D4 single point for the elastic constants (5 atoms, 432 k-points): 6 s on 4 vCPUs (Intel Xeon).", "dftd4, D4 dispersion coefficients under strain (5 atoms): 1 s on 4 vCPUs (AMD EPYC).", "Together these used 44 vCPU-minutes."]}}